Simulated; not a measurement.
{"formula": "RbZnBe3F9", "space_group": "P-6c2", "property": "point defect", "of": {"defect": "Li on Be's site"}, "method": {"name": "r²SCAN supercell at one k-point, searched from several starting structures in PBEsol, corrected for its size, and set against HSE06's band edges", "program": "VASP 6.6.1, with our DFT code for the band edges and the permittivity, and pydefect 0.10.1 for the correction", "known_error": "Twenty-four acceptors' levels were 0.26 eV from measured ones on average, and mostly too deep; formation energies were 0.5 eV off for Schottky and Frenkel pairs, nearly all in halides, and a like calculation of neutral oxygen vacancies was 0.8 eV off."}, "notes": ["Charges from +1 to −1 were calculated, in a supercell of 84 atoms whose images lie 9.7 Å apart. There, at one mean-value k-point, away from Γ, VASP relaxed eight defect structures with PBEsol, and then, with r²SCAN, the best at each charge that the defect held. A relaxation stops, often at its first step in the second functional, once it is predicted to gain under 4 meV more in the first or 8 meV in the second, and that gain is counted. One that runs out of steps may have up to 50 meV left. The size correction (after Kumagai and Oba) uses a static permittivity of 4.3 to 5.1 by axis.", "Only the nearest neighbours are listed, so longer bonds may be left out.", "The remaining notes are on the crystal's structure and ground state.", "The gap of a halide in r²SCAN is typically 25 to 35% too narrow, by our tests."], "caution": "Some of these results are doubtful; see the notes after them.", "structure": {"cell": {"a": 6.675, "c": 9.674}, "sites": [["Rb", "2a", 0, 0, 0], ["Zn", "2c", "1/3", "2/3", 0], ["Be", "6k", 0.4561, 0.0559, 0.25], ["F", "6k", 0.4249, 0.2766, 0.25], ["F", "12l", 0.0817, 0.4213, 0.1192]], "relaxed_in": "r²SCAN", "starting_structure": "a calculated one from the Materials Project"}, "values": {"stable_charges": null, "transition_levels": null, "formation_energy_with_fermi_level_at_valence_band_top_eV": null, "formation_energy_with_fermi_level_in_mid_gap_eV": null}, "ground_state": {"method": "r²SCAN", "program": "our DFT code", "energy_above_hull_meV_per_atom": 0, "magnetic_order": "none"}, "notes_on_the_results": {"notes": ["The band edges are HSE06's, by our DFT code, 8.8 eV apart. Aligned by the mean electrostatic potential, HSE06's valence-band top lies 1.43 eV below r²SCAN's, and its conduction-band bottom 0.39 eV above r²SCAN's, whose gap is 6.98 eV with the supercell's settings. Unless it is said below, a deep level stays put while those edges move, so its depth changes by that edge's shift.", "The defect's levels aren't settled, since at a charge of +1 a run didn't finish or didn't settle.", "The study goes on without counting those runs of the defect, so none of the numbers below is settled. As the Fermi level rises through the gap, the defect's charge goes from 0 to −1. (0/−1) lies 3.19 eV above the valence-band top and 5.62 eV below the conduction-band bottom: its hole traps itself on a single Zn (one with 6 F neighbours). That comes from the closed shell's own orbital, counted from the band edge, which avoids the self-interaction that spreads such a carrier. This level moves with that edge, so HSE06's shift is no part of its depth. A missing state could only deepen the acceptor level.", "At a charge of −1, it has 4 F at 1.75 to 1.85 Å, where Be had 4 F at 1.53 to 1.59 Å. At a charge of 0 the defect has the trapped hole. 60% of its orbital is on one Zn, with 22% on one F nearby. The Zn's 6 bonds to F, of 1.89 to 2.06 Å, shorten by between 0.09 and 0.16 Å.", "Formation energy, not settled: −0.28 eV with the Fermi level in mid-gap (0.93 eV at the valence-band top and −4.69 eV at the conduction-band bottom), under the conditions of growth that favour the defect most, with chemical potentials, counted from the elements at 0 K, of −5.33 eV for Li and −8.39 eV for Be, in equilibrium with F₂ gas at 1000 K and 1 bar, solid Rb₂Zn₂Be₃F₁₂ from the Materials Project, solid ZnF₂ from the Materials Project and solid RbLi₂Be₂F₇ from the Materials Project. Where the energy is below zero, the defect would form until it had moved the Fermi level.", "At a charge of 0 the defect can capture an electron from the conduction-band bottom, which frees 5.62 eV. Its luminescence isn't settled, since its levels aren't, so these numbers are only for information. The atoms then move, by 3.0 amu^½ Å in mass-weighted distance, and give 1.56 eV to phonons, so the emission peaks at 4.06 eV. Of that relaxation, 0.54 eV is the correction for the cell's size, mostly for the ions' polarisation beyond it. The motion and its forces are only those within the cell. By the forces that set off that motion, the phonons' mean energy is 82 meV, and so the Huang–Rhys factor is 19. That makes the band 0.84 eV wide at half its height in the cold, and 0.88 eV at 300 K. The two states' parabolas cross 2.6 eV up, which is the classical barrier to capture without light. Any error in HSE06's gap passes into these energies.", "At a charge of +1 at least one starting structure didn't settle, or rearranged the whole cell, and is left out.", "These further numbers aren't settled. A state at a charge of +1 isn't counted, since this method can't put a further, loosely held hole on the same footing as the trapped first one. If it is counted, then by r²SCAN's own states, at +1, 0 and −1, without the trapped one, (+1/0) lies 1.03 eV above the valence-band top."]}, "run_times": {"this_property": ["Our DFT code, r²SCAN single point (28 atoms, 48 k-points): 18 s on 4 vCPUs (Intel Xeon).", "Our DFT code, HSE06 single point with band energies (28 atoms, 18 k-points, bands at 1 k-point): 59 s on 16 vCPUs (Intel Xeon).", "Our DFT code, r²SCAN single point with band energies (28 atoms, 75 k-points, bands at 4 k-points): 26 s on 4 vCPUs (Intel Xeon).", "Our DFT code, r²SCAN DFPT Γ-point phonons, permittivity and Born charges with their ground state (28 atoms, 48 k-points, further k-points of its own for the field's response): 1.8 min on 16 vCPUs (Intel Xeon).", "pydefect, finite-size charge corrections, 16 runs: 2 to 4 s each on 4 vCPUs, summing to 43 s.", "Its runs, timed or not, include those on the perfect crystal, and any on an element, but not those behind its hull of competing phases."]}}